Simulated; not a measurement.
{"formula": "BaPt2P3", "space_group": "P2_1/c", "property": "quasiparticle band gap", "method": {"name": "G₀W₀ from HSE06, without phonons or spin–orbit coupling, but for the values that name the coupling", "program": "dft", "known_error": "In our tests on six compounds of Fe, Ni or Ru without moments, G₀W₀ from HSE06 was always wider than the measured gap, by 0.1 to 0.9 eV."}, "notes": ["For the gap with spin–orbit coupling, each band edge is moved as the coupling moves it in r²SCAN.", "The DFT code gives the quasiparticle levels, and our own scripts extrapolate them in plane waves and k-points and interpolate them onto a denser mesh of k-points.", "Coordinates of k are in the reciprocal axes of the conventional cell."], "structure": {"cell": {"a": 8.365, "b": 5.802, "c": 11.7, "beta": 106.78}, "sites": [["Ba", "4e", 0.2403, 0.0861, 0.3521], ["Pt", "2a", 0, 0, 0], ["Pt", "2b", 0.5, 0, 0], ["Pt", "4e", 0.3384, 0.5161, 0.1613], ["P", "4e", 0.0693, 0.1207, 0.5699], ["P", "4e", 0.2757, 0.6158, 0.5829], ["P", "4e", 0.4551, 0.1522, 0.1746]], "relaxed_in": "r²SCAN", "starting_structure": "a calculated one from the Materials Project"}, "values": {"band_gap_eV": 0.53, "gap_type": "indirect", "valence_top_at": "zone-boundary point k = (0.5, 0, 0)", "conduction_bottom_at": "near k = (0.5, 0.46, 0)", "least_direct_gap_eV": 0.95, "least_direct_gap_at": "near k = (0.16, 0.46, 0.08)", "numerical_error_eV": 0.08, "quasiparticle_weight_at_valence_top": 0.76, "quasiparticle_weight_at_conduction_bottom": 0.78, "gap_between_the_same_states_in_HSE06_eV": 0.47, "gap_between_the_same_states_with_bare_exchange_eV": 4.3, "band_gap_with_spin_orbit_eV": 0.53, "least_direct_gap_with_spin_orbit_eV": 0.95}, "ground_state": {"method": "r²SCAN", "program": "dft", "energy_above_hull_meV_per_atom": 0, "band_gap_eV": 0.18, "band_gap_with_spin_orbit_eV": 0.17, "magnetic_order": "none"}, "notes_on_the_results": {"notes": ["On 12 k-points, with the screening and the empty bands cut off at 100 eV, G₀W₀'s gap is an unconverged 0.49 eV. Extrapolating the mesh, from 4 and 12 points, changes that by −0.02 eV. Extrapolating the basis, by runs with harder PAW files and cutoffs of up to 260 eV on a coarser mesh, and by a remainder that is fitted to higher cutoffs in small cells, changes it by +0.07 eV. An edge lies between the mesh's points, where the correction is interpolated. The numerical error is about ±0.08 eV, mostly from interpolating between the mesh's k-points.", "Spin–orbit coupling changes r²SCAN's gap by under 0.02 eV."]}, "run_times": {"this_property": ["G₀W₀@HSE06 quasiparticle energies with their ground state, 3 runs (24 atoms): from 49 s (4 k-points, 1,356 bands, 100 eV screening cutoff) to 2.2 min (2 k-points, 1,450 bands, 105 eV screening cutoff) on 16 vCPUs, summing to 4.5 min.", "G₀W₀@HSE06 quasiparticle energies with their ground state, 2 runs (24 atoms): 2.7 min (12 k-points, 1,356 bands, 100 eV screening cutoff) and 7.3 min (2 k-points, 5,297 bands, 260 eV screening cutoff) on 60 vCPUs (Intel Xeon).", "G₀W₀@HSE06 quasiparticle energies with their ground state (24 atoms, 2 k-points, 1,356 bands, 100 eV screening cutoff): 1.7 min on 4 vCPUs (Intel Xeon).", "r²SCAN single point with band energies, 2 runs (24 atoms, 50 k-points): 38 s (bands at 5 k-points) and 38 s (bands at 2 k-points) on 4 vCPUs (Intel Xeon 6975P-C).", "r²SCAN+SOC single point with band energies (24 atoms, 36 k-points, with a search for the band edges over many further k-points): 72 s on 16 vCPUs (Intel Xeon).", "Together these used 12 vCPU-hours."]}}